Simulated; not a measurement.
{"material": "amorphous Hf₀.₇Ta₀.₃O₂.₁₅ on GaN", "family": "amorphous insulators on GaN and silicon carbide", "design": {"channel": "GaN", "host": "Hf", "guest": "Ta", "share": 0.3, "nitrogen": 0}, "what": "one periodic stack of amorphous Hf₀.₇Ta₀.₃O₂.₁₅ and GaN(0001), with two interfaces", "formula": "Ga120Hf23Ta10H18N120O80", "method": "Quenched from the melt with the learned potential PET-MAD, and partly relaxed in r²SCAN with the channel's inner planes held. The barriers use this stack's line-up, HSE06 edges for the channel, and dielectric-dependent PBE0 edges for the vibrating glass. The channel is two mirrored halves, whose backs are capped with hydrogen and face each other across a gap.", "check_against_measurements": {"summary": "Barriers for holes were compared with 18 photoemission values from three groups, mostly of simple oxides on GaN. A change of insulator within one group's values was 0.63 eV off, against 1.03 eV for predicting no change, but among the metal oxides alone it was hardly better than predicting no change. Barriers for electrons failed the same check (1.6 eV off, no better than no change), and oxynitrides, the interface's own dipole and the other properties are unchecked.", "properties": {"barrier for holes": {"bar": "missed, with an error in a change of 0.63 eV, where 0.5 was allowed and predicting no change gives 1.03", "least_change_taken_as_resolved": "0.65 eV"}}, "failed": {"barrier for electrons": "an error in a change of 1.63 eV, against a bar of 0.50 and 1.60 for predicting no change"}}, "known_limit": "Against 12 measured cases on GaN and SiC, ten of this method's conduction edges were within about 0.8 eV, as often high as low. MgO's was about 3 eV too low, and that of an oxide of Al and Ti 1.5 eV too high. So a change in the barrier for electrons between insulators was no better than predicting none.", "caveats": ["By our own rule, a cell is partly crystallised if its cations' strongest Bragg peak is over half a perfect crystal's. Glassy ones have 0.15 to 0.4 of it, and some lie between.", "The hybrid's gaps of these glasses can miss those of real films by about 2 eV either way. Silica's is 9.9 eV against a measured 8.9 (Afanas'ev and Stesmans, 2000), and MgO's barriers on GaN are 2.3 eV for holes and 0.1 for electrons, against a measured 1.2 and 2.8 (Supardan and colleagues, 2019)."], "against_photoemission": "This very pair wasn't compared. In the check's HfO₂ on GaN, the barrier for holes is 0.31 eV above the median of 2 series of measurements (whose values span 1.3 eV). This design may miss by another amount.", "quench_ps": 13.8, "partly_crystallised": false, "strongest_bragg_peak_of_the_cations": 0.336, "barriers_ev": {"electrons": 1.698, "holes": 0.903}, "r2scan_gap_at_one_k_point_ev": 2.364, "largest_force_left_ev_angstrom": 0.055, "structure_from_learned_potential": {"lattice_angstrom": [[9.567, 5.524, 0.0], [-9.567, 5.524, 0.0], [0.0, 0.0, 44.483]], "sites_fractional": [["Ga", 0.0002, 0.4997, 0.6308], ["Ga", 0.1636, 0.8345, 0.6289], ["Ga", 0.9962, 0.998, 0.6277], ["Ga", 0.1626, 0.3325, 0.6331], ["Ga", 0.3321, 0.6652, 0.6325], ["Ga", 0.3268, 0.163, 0.6332], ["Ga", 0.4977, 0.4982, 0.632], ["Ga", 0.6632, 0.8294, 0.6263], ["Ga", 0.4982, 0.9991, 0.6329], ["Ga", 0.658, 0.3264, 0.6317], ["Ga", 0.8293, 0.6609, 0.6293], ["Ga", 0.83, 0.1689, 0.6303], ["N", 0.1677, 0.6679, 0.6168], ["N", 0.3318, 0.0004, 0.617], ["N", 0.1649, 0.168, 0.6171], ["N", 0.3314, 0.4983, 0.6176], ["N", 0.4949, 0.8321, 0.6167], ["N", 0.4924, 0.33, 0.6173], ["N", 0.6638, 0.661, 0.6154], ["N", 0.8298, 0.0006, 0.6151], ["N", 0.6618, 0.1643, 0.6165], ["N", 0.8293, 0.4924, 0.6167], ["N", 0.9939, 0.8293, 0.615], ["N", 0.9987, 0.3336, 0.6166], ["Ga", 0.1673, 0.6666, 0.5726], ["Ga", 0.3339, 0.001, 0.5729], ["Ga", 0.1679, 0.1682, 0.5729], ["Ga", 0.3332, 0.4997, 0.5733], ["Ga", 0.4979, 0.8334, 0.5725], ["Ga", 0.4987, 0.3328, 0.5731], ["Ga", 0.6661, 0.6648, 0.5717], ["Ga", 0.8332, 0.0009, 0.5716], ["Ga", 0.6658, 0.1663, 0.5727], ["Ga", 0.8327, 0.4981, 0.5726], ["Ga", 0.9991, 0.8325, 0.5715], ["Ga", 0.0003, 0.3334, 0.5727], ["N", 0.0, 0.5, 0.558], ["N", 0.1667, 0.8333, 0.558], ["N", 0.0, 0.0, 0.558], ["N", 0.1667, 0.3333, 0.558], ["N", 0.3333, 0.6667, 0.558], ["N", 0.3333, 0.1667, 0.558], ["N", 0.5, 0.5, 0.558], ["N", 0.6667, 0.8333, 0.558], ["N", 0.5, 0.0, 0.558], ["N", 0.6667, 0.3333, 0.558], ["N", 0.8333, 0.6667, 0.558], ["N", 0.8333, 0.1667, 0.558], ["Ga", 0.0, 0.5, 0.514], ["Ga", 0.1667, 0.8333, 0.514], ["Ga", 0.0, 0.0, 0.514], ["Ga", 0.1667, 0.3333, 0.514], ["Ga", 0.3333, 0.6667, 0.514], ["Ga", 0.3333, 0.1667, 0.514], ["Ga", 0.5, 0.5, 0.514], ["Ga", 0.6667, 0.8333, 0.514], ["Ga", 0.5, 0.0, 0.514], ["Ga", 0.6667, 0.3333, 0.514], ["Ga", 0.8333, 0.6667, 0.514], ["Ga", 0.8333, 0.1667, 0.514], ["N", 0.1667, 0.6667, 0.4996], ["N", 0.3333, 1.0, 0.4996], ["N", 0.1667, 0.1667, 0.4996], ["N", 0.3333, 0.5, 0.4996], ["N", 0.5, 0.8333, 0.4996], ["N", 0.5, 0.3333, 0.4996], ["N", 0.6667, 0.6667, 0.4996], ["N", 0.8333, 1.0, 0.4996], ["N", 0.6667, 0.1667, 0.4996], ["N", 0.8333, 0.5, 0.4996], ["N", 0.0, 0.8333, 0.4996], ["N", 1.0, 0.3333, 0.4996], ["Ga", 0.1667, 0.6667, 0.4556], ["Ga", 0.3333, 1.0, 0.4556], ["Ga", 0.1667, 0.1667, 0.4556], ["Ga", 0.3333, 0.5, 0.4556], ["Ga", 0.5, 0.8333, 0.4556], ["Ga", 0.5, 0.3333, 0.4556], ["Ga", 0.6667, 0.6667, 0.4556], ["Ga", 0.8333, 1.0, 0.4556], ["Ga", 0.6667, 0.1667, 0.4556], ["Ga", 0.8333, 0.5, 0.4556], ["Ga", 0.0, 0.8333, 0.4556], ["Ga", 1.0, 0.3333, 0.4556], ["N", 0.0, 0.5, 0.4412], ["N", 0.1667, 0.8333, 0.4412], ["N", 0.0, 0.0, 0.4412], ["N", 0.1667, 0.3333, 0.4412], ["N", 0.3333, 0.6667, 0.4412], ["N", 0.3333, 0.1667, 0.4412], ["N", 0.5, 0.5, 0.4412], ["N", 0.6667, 0.8333, 0.4412], ["N", 0.5, 0.0, 0.4412], ["N", 0.6667, 0.3333, 0.4412], ["N", 0.8333, 0.6667, 0.4412], ["N", 0.8333, 0.1667, 0.4412], ["Ga", 0.0, 0.5, 0.3972], ["Ga", 0.1667, 0.8333, 0.3972], ["Ga", 0.0, 0.0, 0.3972], ["Ga", 0.1667, 0.3333, 0.3972], ["Ga", 0.3333, 0.6667, 0.3972], ["Ga", 0.3333, 0.1667, 0.3972], ["Ga", 0.5, 0.5, 0.3972], ["Ga", 0.6667, 0.8333, 0.3972], ["Ga", 0.5, 0.0, 0.3972], ["Ga", 0.6667, 0.3333, 0.3972], ["Ga", 0.8333, 0.6667, 0.3972], ["Ga", 0.8333, 0.1667, 0.3972], ["N", 0.1667, 0.6667, 0.3828], ["N", 0.3333, 1.0, 0.3828], ["N", 0.1667, 0.1667, 0.3828], ["N", 0.3333, 0.5, 0.3828], ["N", 0.5, 0.8333, 0.3828], ["N", 0.5, 0.3333, 0.3828], ["N", 0.6667, 0.6667, 0.3828], ["N", 0.8333, 1.0, 0.3828], ["N", 0.6667, 0.1667, 0.3828], ["N", 0.8333, 0.5, 0.3828], ["N", 0.0, 0.8333, 0.3828], ["N", 1.0, 0.3333, 0.3828], ["H", 0.3333, 1.0, 0.3599], ["H", 0.1667, 0.1667, 0.3599], ["H", 0.3333, 0.5, 0.3599], ["H", 0.5, 0.8333, 0.3599], ["H", 0.6667, 0.6667, 0.3599], ["H", 0.6667, 0.1667, 0.3599], ["H", 0.8333, 0.5, 0.3599], ["H", 0.0, 0.8333, 0.3599], ["H", 1.0, 0.3333, 0.3599], ["Ga", 0.006, 0.498, 0.9993], ["Ga", 0.171, 0.8296, 0.0001], ["Ga", 0.0007, 0.9923, 0.997], ["Ga", 0.1712, 0.3316, 0.9997], ["Ga", 0.3409, 0.6666, 0.003], ["Ga", 0.334, 0.1635, 0.001], ["Ga", 0.5037, 0.4965, 0.9988], ["Ga", 0.6706, 0.8355, 0.0024], ["Ga", 0.5038, 0.9983, 0.0044], ["Ga", 0.6646, 0.3261, 0.0018], ["Ga", 0.8329, 0.6599, 0.999], ["Ga", 0.8426, 0.1711, 0.9958], ["N", 0.1709, 0.6649, 0.0148], ["N", 0.334, 0.9979, 0.0151], ["N", 0.1638, 0.1599, 0.0134], ["N", 0.3382, 0.4964, 0.0145], ["N", 0.5059, 0.8339, 0.0173], ["N", 0.4993, 0.3304, 0.0153], ["N", 0.6679, 0.664, 0.0138], ["N", 0.8414, 0.004, 0.0129], ["N", 0.6754, 0.1657, 0.0148], ["N", 0.8355, 0.4956, 0.0134], ["N", 0.0004, 0.8272, 0.0133], ["N", 0.0065, 0.3333, 0.0138], ["Ga", 0.1667, 0.6663, 0.0585], ["Ga", 0.3328, 0.9997, 0.0589], ["Ga", 0.1654, 0.1653, 0.0578], ["Ga", 0.3341, 0.4988, 0.0583], ["Ga", 0.5009, 0.8333, 0.06], ["Ga", 0.4997, 0.3333, 0.0587], ["Ga", 0.6665, 0.6656, 0.0581], ["Ga", 0.8357, 0.0023, 0.0574], ["Ga", 0.6694, 0.1672, 0.0585], ["Ga", 0.8341, 0.4999, 0.0579], ["Ga", 0.9998, 0.8329, 0.0577], ["Ga", 0.0005, 0.333, 0.0577], ["N", 0.0, 0.5, 0.0728], ["N", 0.1667, 0.8333, 0.0728], ["N", 0.0, 0.0, 0.0728], ["N", 0.1667, 0.3333, 0.0728], ["N", 0.3333, 0.6667, 0.0728], ["N", 0.3333, 0.1667, 0.0728], ["N", 0.5, 0.5, 0.0728], ["N", 0.6667, 0.8333, 0.0728], ["N", 0.5, 0.0, 0.0728], ["N", 0.6667, 0.3333, 0.0728], ["N", 0.8333, 0.6667, 0.0728], ["N", 0.8333, 0.1667, 0.0728], ["Ga", 0.0, 0.5, 0.1168], ["Ga", 0.1667, 0.8333, 0.1168], ["Ga", 0.0, 0.0, 0.1168], ["Ga", 0.1667, 0.3333, 0.1168], ["Ga", 0.3333, 0.6667, 0.1168], ["Ga", 0.3333, 0.1667, 0.1168], ["Ga", 0.5, 0.5, 0.1168], ["Ga", 0.6667, 0.8333, 0.1168], ["Ga", 0.5, 0.0, 0.1168], ["Ga", 0.6667, 0.3333, 0.1168], ["Ga", 0.8333, 0.6667, 0.1168], ["Ga", 0.8333, 0.1667, 0.1168], ["N", 0.1667, 0.6667, 0.1312], ["N", 0.3333, 1.0, 0.1312], ["N", 0.1667, 0.1667, 0.1312], ["N", 0.3333, 0.5, 0.1312], ["N", 0.5, 0.8333, 0.1312], ["N", 0.5, 0.3333, 0.1312], ["N", 0.6667, 0.6667, 0.1312], ["N", 0.8333, 1.0, 0.1312], ["N", 0.6667, 0.1667, 0.1312], ["N", 0.8333, 0.5, 0.1312], ["N", 0.0, 0.8333, 0.1312], ["N", 1.0, 0.3333, 0.1312], ["Ga", 0.1667, 0.6667, 0.1752], ["Ga", 0.3333, 1.0, 0.1752], ["Ga", 0.1667, 0.1667, 0.1752], ["Ga", 0.3333, 0.5, 0.1752], ["Ga", 0.5, 0.8333, 0.1752], ["Ga", 0.5, 0.3333, 0.1752], ["Ga", 0.6667, 0.6667, 0.1752], ["Ga", 0.8333, 1.0, 0.1752], ["Ga", 0.6667, 0.1667, 0.1752], ["Ga", 0.8333, 0.5, 0.1752], ["Ga", 0.0, 0.8333, 0.1752], ["Ga", 1.0, 0.3333, 0.1752], ["N", 0.0, 0.5, 0.1895], ["N", 0.1667, 0.8333, 0.1895], ["N", 0.0, 0.0, 0.1895], ["N", 0.1667, 0.3333, 0.1895], ["N", 0.3333, 0.6667, 0.1895], ["N", 0.3333, 0.1667, 0.1895], ["N", 0.5, 0.5, 0.1895], ["N", 0.6667, 0.8333, 0.1895], ["N", 0.5, 0.0, 0.1895], ["N", 0.6667, 0.3333, 0.1895], ["N", 0.8333, 0.6667, 0.1895], ["N", 0.8333, 0.1667, 0.1895], ["Ga", 0.0, 0.5, 0.2335], ["Ga", 0.1667, 0.8333, 0.2335], ["Ga", 0.0, 0.0, 0.2335], ["Ga", 0.1667, 0.3333, 0.2335], ["Ga", 0.3333, 0.6667, 0.2335], ["Ga", 0.3333, 0.1667, 0.2335], ["Ga", 0.5, 0.5, 0.2335], ["Ga", 0.6667, 0.8333, 0.2335], ["Ga", 0.5, 0.0, 0.2335], ["Ga", 0.6667, 0.3333, 0.2335], ["Ga", 0.8333, 0.6667, 0.2335], ["Ga", 0.8333, 0.1667, 0.2335], ["N", 0.1667, 0.6667, 0.2479], ["N", 0.3333, 1.0, 0.2479], ["N", 0.1667, 0.1667, 0.2479], ["N", 0.3333, 0.5, 0.2479], ["N", 0.5, 0.8333, 0.2479], ["N", 0.5, 0.3333, 0.2479], ["N", 0.6667, 0.6667, 0.2479], ["N", 0.8333, 1.0, 0.2479], ["N", 0.6667, 0.1667, 0.2479], ["N", 0.8333, 0.5, 0.2479], ["N", 0.0, 0.8333, 0.2479], ["N", 1.0, 0.3333, 0.2479], ["H", 0.3333, 1.0, 0.2709], ["H", 0.1667, 0.1667, 0.2709], ["H", 0.3333, 0.5, 0.2709], ["H", 0.5, 0.8333, 0.2709], ["H", 0.6667, 0.6667, 0.2709], ["H", 0.6667, 0.1667, 0.2709], ["H", 0.8333, 0.5, 0.2709], ["H", 0.0, 0.8333, 0.2709], ["H", 1.0, 0.3333, 0.2709], ["O", 0.5089, 0.9918, 0.9632], ["O", 0.6558, 0.262, 0.8184], ["Ta", 0.2065, 0.2607, 0.8697], ["Hf", 0.4493, 0.1165, 0.7013], ["O", 0.0606, 0.7901, 0.8392], ["O", 0.4811, 0.04, 0.7461], ["Ta", 0.253, 0.2105, 0.7744], ["O", 0.8072, 0.9888, 0.773], ["Hf", 0.9347, 0.3263, 0.9185], ["Hf", 0.1154, 0.0163, 0.7042], ["Hf", 0.309, 0.5862, 0.8782], ["O", 0.2197, 0.1617, 0.9071], ["Ta", 0.9402, 0.4967, 0.7561], ["O", 0.6632, 0.6427, 0.7225], ["O", 0.8772, 0.774, 0.7822], ["O", 0.3908, 0.6946, 0.9637], ["O", 0.6273, 0.2992, 0.9613], ["O", 0.4972, 0.7002, 0.8552], ["O", 0.7295, 0.2814, 0.9155], ["O", 0.3409, 0.7451, 0.9111], ["O", 0.7501, 0.6402, 0.9006], ["Hf", 0.8023, 0.8065, 0.9326], ["O", 0.5963, 0.7473, 0.9115], ["O", 0.2716, 0.6042, 0.7965], ["Hf", 0.5218, 0.6821, 0.6984], ["Hf", 0.8134, 0.9975, 0.6893], ["Hf", 0.7995, 0.821, 0.7488], ["O", 0.9927, 0.9477, 0.9545], ["O", 0.0632, 0.6673, 0.7751], ["O", 0.0675, 0.7951, 0.9038], ["O", 0.8277, 0.6232, 0.6708], ["O", 0.1222, 0.8328, 0.6697], ["O", 0.2229, 0.1781, 0.7335], ["Hf", 0.1634, 0.6932, 0.8172], ["Ta", 0.3446, 0.3271, 0.9354], ["Hf", 0.2643, 0.8405, 0.7531], ["O", 0.68, 0.9654, 0.8658], ["O", 0.8528, 0.5162, 0.7184], ["O", 0.0654, 0.106, 0.8484], ["Hf", 0.164, 0.4925, 0.7007], ["O", 0.1314, 0.0298, 0.7908], ["Hf", 0.5937, 0.2426, 0.7699], ["O", 0.6839, 0.853, 0.9607], ["O", 0.1762, 0.8256, 0.9582], ["O", 0.6561, 0.882, 0.7213], ["O", 0.8305, 0.9231, 0.8355], ["O", 0.1295, 0.6596, 0.7223], ["O", 0.5264, 0.5228, 0.6743], ["O", 0.8794, 0.2111, 0.9555], ["O", 0.8484, 0.2556, 0.871], ["O", 0.493, 0.0076, 0.6741], ["O", 0.3656, 0.2723, 0.8513], ["Hf", 0.493, 0.903, 0.8461], ["O", 0.401, 0.7785, 0.7495], ["O", 0.2572, 0.9637, 0.7201], ["O", 0.6021, 0.0086, 0.9148], ["O", 0.1526, 0.3499, 0.6742], ["O", 0.4154, 0.2058, 0.7876], ["O", 0.1268, 0.5017, 0.904], ["O", 0.0266, 0.5089, 0.9582], ["Hf", 0.6007, 0.9467, 0.7629], ["O", 0.5866, 0.7327, 0.7724], ["O", 0.938, 0.0123, 0.7242], ["O", 0.3459, 0.5455, 0.7268], ["O", 0.2835, 0.8722, 0.7969], ["Ta", 0.8421, 0.3447, 0.8344], ["Hf", 0.9112, 0.64, 0.8694], ["O", 0.3403, 0.431, 0.9006], ["O", 0.823, 0.1588, 0.6715], ["O", 0.9401, 0.3925, 0.7939], ["Ta", 0.8803, 0.0886, 0.8628], ["Ta", 0.5474, 0.1315, 0.9311], ["O", 0.2044, 0.4144, 0.8524], ["O", 0.8021, 0.6404, 0.9571], ["O", 0.3432, 0.6501, 0.6749], ["O", 0.5552, 0.9426, 0.8056], ["Hf", 0.174, 0.9757, 0.9289], ["O", 0.2135, 0.3387, 0.9586], ["O", 0.7594, 0.4391, 0.77], ["O", 0.8736, 0.18, 0.8231], ["O", 0.5073, 0.4627, 0.9564], ["O", 0.3167, 0.1555, 0.959], ["O", 0.8599, 0.924, 0.8944], ["O", 0.0146, 0.2116, 0.8946], ["O", 0.6659, 0.8214, 0.6678], ["Hf", 0.121, 0.6598, 0.9272], ["O", 0.7942, 0.6876, 0.844], ["O", 0.6135, 0.3089, 0.6725], ["O", 0.0151, 0.3856, 0.7381], ["O", 0.7304, 0.1685, 0.7615], ["O", 0.0351, 0.5348, 0.6723], ["Hf", 0.6972, 0.7707, 0.8669], ["O", 0.9819, 0.9969, 0.6691], ["Ta", 0.0019, 0.6823, 0.6944], ["Hf", 0.9218, 0.2018, 0.7777], ["Hf", 0.9765, 0.8879, 0.8166], ["O", 0.7418, 0.4244, 0.8617], ["O", 0.9134, 0.5295, 0.9102], ["Hf", 0.5372, 0.263, 0.8588], ["O", 0.3015, 0.1341, 0.6754], ["O", 0.9901, 0.5339, 0.8436], ["O", 0.9747, 0.8073, 0.7203], ["O", 0.1155, 0.2585, 0.7851], ["O", 0.2882, 0.7356, 0.8531], ["O", 0.5528, 0.3023, 0.7279], ["O", 0.5222, 0.3092, 0.9071], ["Hf", 0.7128, 0.4606, 0.9269], ["Hf", 0.6602, 0.4734, 0.7002], ["O", 0.4881, 0.0707, 0.8609], ["Ta", 0.5108, 0.8273, 0.9353], ["Ta", 0.3956, 0.595, 0.7697], ["O", 0.3664, 0.0257, 0.9159], ["O", 0.3818, 0.4244, 0.7777]]}, "structure_after_r2scan": {"lattice_angstrom": [[9.567, 5.524, 0.0], [-9.567, 5.524, 0.0], [0.0, 0.0, 44.483]], "sites_fractional": [["Ga", 0.0005, 0.5011, 0.6309], ["Ga", 0.164, 0.8356, 0.6286], ["Ga", 0.9967, 0.9993, 0.6279], ["Ga", 0.1633, 0.3342, 0.6331], ["Ga", 0.333, 0.6666, 0.6326], ["Ga", 0.3273, 0.1644, 0.6329], ["Ga", 0.4983, 0.4999, 0.6322], ["Ga", 0.6643, 0.8313, 0.6266], ["Ga", 0.4983, 0.0006, 0.6325], ["Ga", 0.6586, 0.3284, 0.6317], ["Ga", 0.8299, 0.6624, 0.6293], ["Ga", 0.8305, 0.1704, 0.6303], ["N", 0.1683, 0.6689, 0.6167], ["N", 0.332, 0.0018, 0.6167], ["N", 0.1651, 0.1691, 0.617], ["N", 0.3322, 0.4998, 0.6175], ["N", 0.4959, 0.8334, 0.6167], ["N", 0.4931, 0.3318, 0.6173], ["N", 0.6644, 0.6628, 0.6155], ["N", 0.8305, 0.0021, 0.6151], ["N", 0.6625, 0.1661, 0.6164], ["N", 0.8298, 0.494, 0.6166], ["N", 0.9941, 0.8307, 0.6149], ["N", 0.9992, 0.3351, 0.6166], ["Ga", 0.1674, 0.6668, 0.5727], ["Ga", 0.334, 0.0012, 0.5728], ["Ga", 0.1678, 0.1684, 0.5729], ["Ga", 0.3333, 0.4999, 0.5734], ["Ga", 0.4981, 0.8335, 0.5726], ["Ga", 0.4987, 0.3331, 0.5732], ["Ga", 0.6661, 0.6651, 0.5719], ["Ga", 0.8333, 0.0011, 0.5717], ["Ga", 0.6659, 0.1666, 0.5728], ["Ga", 0.8328, 0.4983, 0.5727], ["Ga", 0.9989, 0.8327, 0.5716], ["Ga", 0.0004, 0.3337, 0.5728], ["N", 0.0, 0.5, 0.558], ["N", 0.1667, 0.8333, 0.558], ["N", 0.0, 0.0, 0.558], ["N", 0.1667, 0.3333, 0.558], ["N", 0.3333, 0.6667, 0.558], ["N", 0.3333, 0.1667, 0.558], ["N", 0.5, 0.5, 0.558], ["N", 0.6667, 0.8333, 0.558], ["N", 0.5, 0.0, 0.558], ["N", 0.6667, 0.3333, 0.558], ["N", 0.8333, 0.6667, 0.558], ["N", 0.8333, 0.1667, 0.558], ["Ga", 0.0, 0.5, 0.514], ["Ga", 0.1667, 0.8333, 0.514], ["Ga", 0.0, 0.0, 0.514], ["Ga", 0.1667, 0.3333, 0.514], ["Ga", 0.3333, 0.6667, 0.514], ["Ga", 0.3333, 0.1667, 0.514], ["Ga", 0.5, 0.5, 0.514], ["Ga", 0.6667, 0.8333, 0.514], ["Ga", 0.5, 0.0, 0.514], ["Ga", 0.6667, 0.3333, 0.514], ["Ga", 0.8333, 0.6667, 0.514], ["Ga", 0.8333, 0.1667, 0.514], ["N", 0.1667, 0.6667, 0.4996], ["N", 0.3333, 1.0, 0.4996], ["N", 0.1667, 0.1667, 0.4996], ["N", 0.3333, 0.5, 0.4996], ["N", 0.5, 0.8333, 0.4996], ["N", 0.5, 0.3333, 0.4996], ["N", 0.6667, 0.6667, 0.4996], ["N", 0.8333, 1.0, 0.4996], ["N", 0.6667, 0.1667, 0.4996], ["N", 0.8333, 0.5, 0.4996], ["N", 0.0, 0.8333, 0.4996], ["N", 1.0, 0.3333, 0.4996], ["Ga", 0.1667, 0.6667, 0.4556], ["Ga", 0.3333, 1.0, 0.4556], ["Ga", 0.1667, 0.1667, 0.4556], ["Ga", 0.3333, 0.5, 0.4556], ["Ga", 0.5, 0.8333, 0.4556], ["Ga", 0.5, 0.3333, 0.4556], ["Ga", 0.6667, 0.6667, 0.4556], ["Ga", 0.8333, 1.0, 0.4556], ["Ga", 0.6667, 0.1667, 0.4556], ["Ga", 0.8333, 0.5, 0.4556], ["Ga", 0.0, 0.8333, 0.4556], ["Ga", 1.0, 0.3333, 0.4556], ["N", 0.0, 0.5, 0.4412], ["N", 0.1667, 0.8333, 0.4412], ["N", 0.0, 0.0, 0.4412], ["N", 0.1667, 0.3333, 0.4412], ["N", 0.3333, 0.6667, 0.4412], ["N", 0.3333, 0.1667, 0.4412], ["N", 0.5, 0.5, 0.4412], ["N", 0.6667, 0.8333, 0.4412], ["N", 0.5, 0.0, 0.4412], ["N", 0.6667, 0.3333, 0.4412], ["N", 0.8333, 0.6667, 0.4412], ["N", 0.8333, 0.1667, 0.4412], ["Ga", 0.0, 0.5, 0.3972], ["Ga", 0.1667, 0.8333, 0.3972], ["Ga", 0.0, 0.0, 0.3972], ["Ga", 0.1667, 0.3333, 0.3972], ["Ga", 0.3333, 0.6667, 0.3972], ["Ga", 0.3333, 0.1667, 0.3972], ["Ga", 0.5, 0.5, 0.3972], ["Ga", 0.6667, 0.8333, 0.3972], ["Ga", 0.5, 0.0, 0.3972], ["Ga", 0.6667, 0.3333, 0.3972], ["Ga", 0.8333, 0.6667, 0.3972], ["Ga", 0.8333, 0.1667, 0.3972], ["N", 0.1667, 0.6667, 0.3828], ["N", 0.3333, 1.0, 0.3828], ["N", 0.1667, 0.1667, 0.3828], ["N", 0.3333, 0.5, 0.3828], ["N", 0.5, 0.8333, 0.3828], ["N", 0.5, 0.3333, 0.3828], ["N", 0.6667, 0.6667, 0.3828], ["N", 0.8333, 1.0, 0.3828], ["N", 0.6667, 0.1667, 0.3828], ["N", 0.8333, 0.5, 0.3828], ["N", 0.0, 0.8333, 0.3828], ["N", 1.0, 0.3333, 0.3828], ["H", 0.3333, 1.0, 0.3599], ["H", 0.1667, 0.1667, 0.3599], ["H", 0.3333, 0.5, 0.3599], ["H", 0.5, 0.8333, 0.3599], ["H", 0.6667, 0.6667, 0.3599], ["H", 0.6667, 0.1667, 0.3599], ["H", 0.8333, 0.5, 0.3599], ["H", 0.0, 0.8333, 0.3599], ["H", 1.0, 0.3333, 0.3599], ["Ga", 0.0064, 0.5001, 0.999], ["Ga", 0.1703, 0.8334, 0.0005], ["Ga", 0.0007, 0.9952, 0.997], ["Ga", 0.1702, 0.3347, 0.9995], ["Ga", 0.3373, 0.6708, 0.0006], ["Ga", 0.3342, 0.1671, 0.0011], ["Ga", 0.5037, 0.4996, 0.9995], ["Ga", 0.6699, 0.8372, 0.0032], ["Ga", 0.5038, 0.0018, 0.0038], ["Ga", 0.6647, 0.3294, 0.0016], ["Ga", 0.833, 0.6627, 0.9991], ["Ga", 0.8429, 0.1737, 0.9961], ["N", 0.1693, 0.6676, 0.0148], ["N", 0.3347, 0.0015, 0.0151], ["N", 0.1639, 0.1636, 0.0135], ["N", 0.3378, 0.5024, 0.0136], ["N", 0.503, 0.8345, 0.0164], ["N", 0.4997, 0.3333, 0.0155], ["N", 0.6684, 0.6664, 0.0143], ["N", 0.8409, 0.0058, 0.0131], ["N", 0.6754, 0.1685, 0.0147], ["N", 0.8361, 0.498, 0.0133], ["N", 1.0, 0.8303, 0.0136], ["N", 0.0062, 0.3358, 0.0141], ["Ga", 0.1667, 0.6665, 0.0583], ["Ga", 0.3329, 0.0002, 0.0588], ["Ga", 0.1653, 0.1658, 0.0577], ["Ga", 0.3339, 0.5002, 0.0579], ["Ga", 0.4999, 0.8329, 0.0594], ["Ga", 0.4997, 0.3335, 0.0588], ["Ga", 0.6667, 0.6659, 0.0583], ["Ga", 0.8359, 0.0027, 0.0575], ["Ga", 0.6694, 0.1675, 0.0584], ["Ga", 0.8344, 0.5002, 0.0578], ["Ga", 0.9997, 0.8332, 0.0577], ["Ga", 0.0005, 0.3334, 0.0578], ["N", 0.0, 0.5, 0.0728], ["N", 0.1667, 0.8333, 0.0728], ["N", 0.0, 0.0, 0.0728], ["N", 0.1667, 0.3333, 0.0728], ["N", 0.3333, 0.6667, 0.0728], ["N", 0.3333, 0.1667, 0.0728], ["N", 0.5, 0.5, 0.0728], ["N", 0.6667, 0.8333, 0.0728], ["N", 0.5, 0.0, 0.0728], ["N", 0.6667, 0.3333, 0.0728], ["N", 0.8333, 0.6667, 0.0728], ["N", 0.8333, 0.1667, 0.0728], ["Ga", 0.0, 0.5, 0.1168], ["Ga", 0.1667, 0.8333, 0.1168], ["Ga", 0.0, 0.0, 0.1168], ["Ga", 0.1667, 0.3333, 0.1168], ["Ga", 0.3333, 0.6667, 0.1168], ["Ga", 0.3333, 0.1667, 0.1168], ["Ga", 0.5, 0.5, 0.1168], ["Ga", 0.6667, 0.8333, 0.1168], ["Ga", 0.5, 0.0, 0.1168], ["Ga", 0.6667, 0.3333, 0.1168], ["Ga", 0.8333, 0.6667, 0.1168], ["Ga", 0.8333, 0.1667, 0.1168], ["N", 0.1667, 0.6667, 0.1312], ["N", 0.3333, 1.0, 0.1312], ["N", 0.1667, 0.1667, 0.1312], ["N", 0.3333, 0.5, 0.1312], ["N", 0.5, 0.8333, 0.1312], ["N", 0.5, 0.3333, 0.1312], ["N", 0.6667, 0.6667, 0.1312], ["N", 0.8333, 1.0, 0.1312], ["N", 0.6667, 0.1667, 0.1312], ["N", 0.8333, 0.5, 0.1312], ["N", 0.0, 0.8333, 0.1312], ["N", 1.0, 0.3333, 0.1312], ["Ga", 0.1667, 0.6667, 0.1752], ["Ga", 0.3333, 1.0, 0.1752], ["Ga", 0.1667, 0.1667, 0.1752], ["Ga", 0.3333, 0.5, 0.1752], ["Ga", 0.5, 0.8333, 0.1752], ["Ga", 0.5, 0.3333, 0.1752], ["Ga", 0.6667, 0.6667, 0.1752], ["Ga", 0.8333, 1.0, 0.1752], ["Ga", 0.6667, 0.1667, 0.1752], ["Ga", 0.8333, 0.5, 0.1752], ["Ga", 0.0, 0.8333, 0.1752], ["Ga", 1.0, 0.3333, 0.1752], ["N", 0.0, 0.5, 0.1895], ["N", 0.1667, 0.8333, 0.1895], ["N", 0.0, 0.0, 0.1895], ["N", 0.1667, 0.3333, 0.1895], ["N", 0.3333, 0.6667, 0.1895], ["N", 0.3333, 0.1667, 0.1895], ["N", 0.5, 0.5, 0.1895], ["N", 0.6667, 0.8333, 0.1895], ["N", 0.5, 0.0, 0.1895], ["N", 0.6667, 0.3333, 0.1895], ["N", 0.8333, 0.6667, 0.1895], ["N", 0.8333, 0.1667, 0.1895], ["Ga", 0.0, 0.5, 0.2335], ["Ga", 0.1667, 0.8333, 0.2335], ["Ga", 0.0, 0.0, 0.2335], ["Ga", 0.1667, 0.3333, 0.2335], ["Ga", 0.3333, 0.6667, 0.2335], ["Ga", 0.3333, 0.1667, 0.2335], ["Ga", 0.5, 0.5, 0.2335], ["Ga", 0.6667, 0.8333, 0.2335], ["Ga", 0.5, 0.0, 0.2335], ["Ga", 0.6667, 0.3333, 0.2335], ["Ga", 0.8333, 0.6667, 0.2335], ["Ga", 0.8333, 0.1667, 0.2335], ["N", 0.1667, 0.6667, 0.2479], ["N", 0.3333, 1.0, 0.2479], ["N", 0.1667, 0.1667, 0.2479], ["N", 0.3333, 0.5, 0.2479], ["N", 0.5, 0.8333, 0.2479], ["N", 0.5, 0.3333, 0.2479], ["N", 0.6667, 0.6667, 0.2479], ["N", 0.8333, 1.0, 0.2479], ["N", 0.6667, 0.1667, 0.2479], ["N", 0.8333, 0.5, 0.2479], ["N", 0.0, 0.8333, 0.2479], ["N", 1.0, 0.3333, 0.2479], ["H", 0.3333, 1.0, 0.2709], ["H", 0.1667, 0.1667, 0.2709], ["H", 0.3333, 0.5, 0.2709], ["H", 0.5, 0.8333, 0.2709], ["H", 0.6667, 0.6667, 0.2709], ["H", 0.6667, 0.1667, 0.2709], ["H", 0.8333, 0.5, 0.2709], ["H", 0.0, 0.8333, 0.2709], ["H", 1.0, 0.3333, 0.2709], ["O", 0.5151, 0.0035, 0.9628], ["O", 0.6652, 0.2746, 0.8192], ["Ta", 0.2158, 0.2704, 0.87], ["Hf", 0.4532, 0.1232, 0.7008], ["O", 0.0741, 0.8032, 0.8393], ["O", 0.486, 0.0449, 0.745], ["Ta", 0.2567, 0.2218, 0.7741], ["O", 0.8099, 0.9925, 0.7735], ["Hf", 0.9485, 0.3395, 0.9204], ["Hf", 0.1189, 0.0228, 0.7042], ["Hf", 0.3164, 0.5939, 0.8763], ["O", 0.2264, 0.17, 0.9072], ["Ta", 0.9373, 0.4969, 0.7564], ["O", 0.6662, 0.6478, 0.7227], ["O", 0.8871, 0.7852, 0.7826], ["O", 0.3537, 0.7082, 0.9601], ["O", 0.6298, 0.3086, 0.961], ["O", 0.5075, 0.7071, 0.855], ["O", 0.7439, 0.2935, 0.9167], ["O", 0.3587, 0.7651, 0.907], ["O", 0.7601, 0.6518, 0.9009], ["Hf", 0.8007, 0.8113, 0.9333], ["O", 0.604, 0.7611, 0.9115], ["O", 0.2745, 0.6127, 0.7954], ["Hf", 0.5246, 0.6878, 0.6987], ["Hf", 0.8165, 0.0028, 0.6898], ["Hf", 0.8044, 0.8259, 0.7492], ["O", 0.9915, 0.9522, 0.9547], ["O", 0.0643, 0.6687, 0.7738], ["O", 0.0876, 0.8039, 0.9035], ["O", 0.8298, 0.6276, 0.6707], ["O", 0.1234, 0.8359, 0.669], ["O", 0.2316, 0.1839, 0.7333], ["Hf", 0.1691, 0.7062, 0.8157], ["Ta", 0.3424, 0.3345, 0.9362], ["Hf", 0.2691, 0.8445, 0.751], ["O", 0.6875, 0.9741, 0.8665], ["O", 0.8557, 0.5235, 0.7186], ["O", 0.0721, 0.1131, 0.8499], ["Hf", 0.1654, 0.496, 0.7008], ["O", 0.1304, 0.0491, 0.7924], ["Hf", 0.5937, 0.2458, 0.7697], ["O", 0.6714, 0.8467, 0.9617], ["O", 0.1769, 0.8362, 0.9589], ["O", 0.6609, 0.8875, 0.7217], ["O", 0.8366, 0.9341, 0.8359], ["O", 0.14, 0.6701, 0.7206], ["O", 0.529, 0.5283, 0.6743], ["O", 0.8822, 0.2131, 0.956], ["O", 0.8533, 0.2618, 0.872], ["O", 0.4937, 0.0127, 0.6734], ["O", 0.3745, 0.283, 0.8513], ["Hf", 0.5006, 0.9129, 0.8473], ["O", 0.4082, 0.7848, 0.7488], ["O", 0.2606, 0.9694, 0.719], ["O", 0.6089, 0.0192, 0.9147], ["O", 0.1555, 0.3547, 0.6739], ["O", 0.4176, 0.212, 0.7875], ["O", 0.142, 0.5159, 0.9041], ["O", 0.0349, 0.5095, 0.958], ["Hf", 0.6043, 0.9512, 0.7634], ["O", 0.5912, 0.739, 0.7727], ["O", 0.9423, 0.0179, 0.7246], ["O", 0.3485, 0.5491, 0.7268], ["O", 0.281, 0.8819, 0.7942], ["Ta", 0.8509, 0.3545, 0.8356], ["Hf", 0.9288, 0.6536, 0.8702], ["O", 0.3465, 0.439, 0.9006], ["O", 0.8247, 0.1623, 0.6715], ["O", 0.939, 0.3959, 0.7941], ["Ta", 0.8886, 0.0984, 0.8645], ["Ta", 0.5555, 0.1467, 0.9306], ["O", 0.212, 0.4217, 0.8514], ["O", 0.8017, 0.6443, 0.9575], ["O", 0.347, 0.655, 0.6746], ["O", 0.5548, 0.9496, 0.8063], ["Hf", 0.1779, 0.9825, 0.9286], ["O", 0.2066, 0.3437, 0.958], ["O", 0.7565, 0.442, 0.77], ["O", 0.8873, 0.1917, 0.8245], ["O", 0.5008, 0.4703, 0.9575], ["O", 0.3172, 0.1647, 0.9594], ["O", 0.8679, 0.9345, 0.8955], ["O", 0.0262, 0.2264, 0.8954], ["O", 0.6688, 0.8273, 0.6681], ["Hf", 0.1463, 0.6727, 0.929], ["O", 0.8131, 0.7046, 0.845], ["O", 0.6159, 0.3146, 0.6724], ["O", 0.0134, 0.394, 0.7363], ["O", 0.7336, 0.1728, 0.7624], ["O", 0.0351, 0.537, 0.6722], ["Hf", 0.7071, 0.7819, 0.867], ["O", 0.9834, 0.0013, 0.6692], ["Ta", 0.0057, 0.6872, 0.6943], ["Hf", 0.9221, 0.203, 0.7793], ["Hf", 0.9818, 0.8967, 0.8178], ["O", 0.7529, 0.4368, 0.8632], ["O", 0.9289, 0.5432, 0.9113], ["Hf", 0.5472, 0.2746, 0.8583], ["O", 0.3039, 0.1392, 0.6749], ["O", 0.9996, 0.5447, 0.8434], ["O", 0.9792, 0.8131, 0.7202], ["O", 0.1218, 0.2799, 0.7797], ["O", 0.2981, 0.743, 0.8506], ["O", 0.5565, 0.3072, 0.7278], ["O", 0.5338, 0.315, 0.9069], ["Hf", 0.7267, 0.4719, 0.9257], ["Hf", 0.6631, 0.4789, 0.7004], ["O", 0.4976, 0.0827, 0.8616], ["Ta", 0.5144, 0.8421, 0.9346], ["Ta", 0.3999, 0.6011, 0.7696], ["O", 0.3716, 0.0348, 0.9169], ["O", 0.39, 0.433, 0.7785]]}, "definitions": "The barrier for holes is the channel's valence edge less the insulator's, and that for electrons is the insulator's conduction edge less the channel's. By our own rule, the glass's valence edge passes over one filled level for every 20 anions, which in oxides usually puts it 0.2 to 0.7 eV under the highest, and with nitrogen can put it further. Its conduction edge passes over up to as many empty levels that are spread over fewer than ten atoms.", "run_times": ["r²SCAN and HSE06 on the channel's crystal (4 atoms): 11 s on 16 vCPUs (Intel Xeon).", "melt, quench and vibrations of the glass with PET-MAD, 6 runs (104 atoms): 1,465 to 3,469 s each on 4 vCPUs (AMD EPYC, Intel Xeon).", "r²SCAN relaxation of the glass in the DFT code, 6 runs (104 atoms): 164 to 480 s each on 16 vCPUs (AMD EPYC).", "levels of the glass in the DFT code, once with HSE06 and twice with dielectric-dependent PBE0, 6 runs (104 atoms): 425 to 805 s each on 16 vCPUs (AMD EPYC, Intel Xeon).", "melt and quench of the insulator on the channel with PET-MAD, 10 runs (281 atoms): 638 to 2,534 s each on 16 vCPUs (AMD EPYC, Intel Xeon).", "r²SCAN relaxation of the stack in the DFT code, 10 runs (371 atoms): 444 to 1,851 s each on 16 vCPUs (AMD EPYC, Intel Xeon)."]}